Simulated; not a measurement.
{"formula": "ZrS2", "space_group": "P-3m1", "property": "the gap in a hybrid made for molecules, with unscreened exchange at long range", "method": {"name": "a long-range corrected hybrid, starting from the crystal as relaxed in r²SCAN+rVV10", "program": "dft", "settings": {"hybrid": "LC-wPBE"}, "run_in": "LC-ωPBE", "as_run": ["The DFT code calculated the crystal as relaxed in r²SCAN+rVV10, with no atom moved, in LC-ωPBE, which has no exact exchange at short range and 100% at long range, on PBE."], "in_general": "CAM-B3LYP (Yanai et al., 2004) and LC-ωPBE (Vydrov and Scuseria, 2006) lack a crystal's screening. Spin–orbit coupling and zero-point motion are left out. Allowing for those, in our tests CAM-B3LYP's gaps were 1 to 3 eV too wide in semiconductors and main-group oxides, and LC-ωPBE's 4 to 5, reaching 5 and 7 with partly filled d shells. CAM-B3LYP was within about 1 eV in alkali halides and alkaline-earth fluorides. The DFT code gives the levels and the moments. Our own scripts find the band edges, taking levels between the k-mesh's points from a like hybrid of shorter range."}, "notes": ["The DFT code calculated the crystal as relaxed in r²SCAN+rVV10, with no atom moved, in LC-ωPBE, which has no exact exchange at short range and 100% at long range, on PBE."], "structure": {"cell": {"a": 3.674, "c": 5.86}, "sites": [["Zr", "1a", 0, 0, 0], ["S", "2d", "1/3", "2/3", 0.2462]], "relaxed_in": "r²SCAN+rVV10", "starting_structure": "a calculated one from the Materials Project"}, "values": {"band_gap_by_LC-ωPBE_in_eV": 6.33}, "notes_on_the_results": {"notes": ["Band gap (LC-ωPBE): 6.33 eV, indirect, from a point near k = (0.06, 0.03, 0) to L. The least direct gap is 7.17 eV, at Γ. r²SCAN+rVV10's own gap is 1.16 eV, and its least direct gap is 1.80 eV. Here k is in the reciprocal axes of the conventional cell."]}, "run_times": {"this_calculation": ["LC-ωPBE single point (3 atoms, 288 k-points): 8 s on 16 vCPUs (AMD EPYC).", "The DFT code, double-range-separated hybrid single point with band energies (3 atoms, 288 k-points, bands at 3 k-points): 24 s on 16 vCPUs (AMD EPYC).", "Together these used 8.5 vCPU-minutes."]}}